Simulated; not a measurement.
{"formula": "Sr3Zn7Ga4", "space_group": "C2/m", "property": "plasma frequency and Fermi velocity", "method": {"name": "r²SCAN", "program": "The DFT code and BoltzTraP2 26.3.1", "known_error": "In our tests on 28 metals, its plasma frequencies missed the measured ones by 13% in the median and were mostly too high, most of all in the magnets Fe and FeSn, at 1.7 and 2.6 times the measured."}, "notes": ["BoltzTraP2 interpolated the bands from 4236 irreducible k-points. The sums over the Fermi surface are at 300 K, without spin–orbit coupling. The plasma frequency is Drude's, unscreened. All electrons are taken to have one mean free path λ, which isn't calculated. Correlations that make electrons heavier are left out."], "values": {"plasma_frequency_eV": 4.16, "rms_fermi_velocity_1e5_m_per_s": 6.26, "resistivity_times_mean_free_path_1e-16_ohm_m2": 18.7, "lowest_plasma_frequency_eV": 3.78, "highest_plasma_frequency_eV": 4.75, "resistivity_times_mean_free_path_along_best_axis_1e-16_ohm_m2": 14.2, "resistivity_times_mean_free_path_along_worst_axis_1e-16_ohm_m2": 23.1}, "structure": {"cell": {"a": 16.28, "b": 4.389, "c": 9.842, "beta": 126.91}, "sites": [["Sr", "2a", 0, 0, 0], ["Sr", "4i", 0.3007, 0, 0.3009], ["Zn", "2c", 0, 0, 0.5], ["Zn", "4i", 0.1355, 0, 0.8601], ["Zn", "4i", 0.3368, 0, 0.6906], ["Zn", "4i", 0.4984, 0, 0.296], ["Ga", "4i", 0.1313, 0, 0.4127], ["Ga", "4i", 0.3362, 0, 0.9773]], "relaxed_in": "r²SCAN", "starting_structure": "a calculated one from the Alexandria database"}, "ground_state": {"method": "r²SCAN", "program": "dft", "energy_above_hull_meV_per_atom": 88, "magnetic_order": "none"}, "notes_on_the_results": {"notes": ["The plasma frequency is 4.75 eV along b, 3.87 at 17° from a and 3.78 at 17° from the normal to the ab plane, with a root mean square of 4.16. On their own k-mesh, these sums have 0.34 states per eV and atom at the Fermi level.", "The resistivity times λ is 14.2 × 10⁻¹⁶ Ω m² along b, 21.5 along a and 23.1 normal to the ab plane, with a harmonic mean of 18.7."]}, "run_times": {"this_property": ["r²SCAN single point with band energies, 10 runs (14 atoms, 160 k-points): from 14 s (bands at 85 k-points) to 77 s (bands at 2,118 k-points) on 16 vCPUs (AMD EPYC), summing to 7.2 min.", "BoltzTraP2, band interpolation and Boltzmann transport, 4 runs (14 atoms, 7 bands): from 4 s (85 irreducible k-points) to 14 s (1,580 irreducible k-points) on 4 vCPUs (Intel Xeon), summing to 29 s.", "BoltzTraP2, band interpolation and Boltzmann transport (14 atoms, 7 bands, 4,236 irreducible k-points): 45 s on 32 vCPUs (Intel Xeon).", "Together these used 2.3 vCPU-hours."]}}